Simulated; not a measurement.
{"formula": "AgGeSeS2", "space_group": "C2/m", "property": "surface energy and work function", "of": {"face": "(2 0 -1)", "termination": "Se, with Ag at 0.87 Å beneath it as cut"}, "method": {"name": "r²SCAN+rVV10 on a slab", "program": "dft", "known_error": "In our r²SCAN tests on four faces of Fe and Ni, work functions were 0.25 to 1.0 eV too low, and Fe's mean surface energy matched measurement; other magnets' are untested."}, "notes": ["The slab was started in the crystal's magnetic order, and no other was tried at the face.", "The surface stress is rough: in our test on one face of a metal, it went from 0.8 to 1.9 N/m with the mesh and the thickness.", "Layers, chains or molecules can stay where the learned potential left them, with forces under the limit, so the outer atoms' moves are unsure.", "The cut breaks 4.9 Ag–S (3.02 Å) bonds per nm², for the two new faces together.", "The slab is bare and stoichiometric. A learned potential (PET-OMat) chose its cut and starting positions, from which r²SCAN+rVV10 relaxed it. A reconstruction may have been missed, and no other thickness was tried."], "caution": "The crystal's structure or ground state is in some doubt; see the notes after the results.", "values": {"surface_energy_J_per_m2": 0.2, "work_function_eV": 5.37, "tensile_surface_stress_averaged_over_directions_N_per_m": 0.1, "outer_atoms_move_out_from_slab_middle_A": {"Se": -0.09}}, "structure": {"cell": {"a": 13.142, "b": 3.537, "c": 9.957, "beta": 93.7}, "sites": [["Ag", "4i", 0.1113, 0, 0.4289], ["Ge", "4i", 0.4132, 0, 0.2092], ["Se", "4i", 0.4075, 0, 0.7628], ["S", "4i", 0.142, 0, 0.916], ["S", "4i", 0.3387, 0, 0.4026]], "relaxed_in": "r²SCAN+rVV10", "starting_structure": "a calculated one from the Open Quantum Materials Database", "slab": {"atoms": 20, "thickness_A": 11.3, "surface_cell": {"a": 3.54, "b": 11.7, "gamma": 81.3}}}, "ground_state": {"method": "r²SCAN+rVV10", "program": "dft", "energy_above_hull_meV_per_atom": 86, "magnetic_order": "ferromagnetic", "kind_of_order_is_decided_in_this_method": false}, "notes_on_the_results": {"notes": ["The remaining notes are on the crystal's structure and ground state.", "The crystal's relaxation moved far from the starting structure.", "The magnetic order is undecided, since a rougher run with opposed spins, which are slight within the atomic spheres, ended near or below parallel spins and wasn't followed up. DFT often gives a metal weak moments that the real one lacks, so this one's may not be real."]}, "run_times": {"this_property": ["The learned potential PET-OMat, first guess at the structure, which DFT may not use (10 atoms): 9 s on 4 vCPUs (AMD EPYC).", "The learned potential PET-OMat, screening and relaxations of candidate slabs, 3 runs (at most 96 atoms): from 41 s (1 face) to 4.8 min (15 faces) on 16 vCPUs (AMD EPYC), summing to 6.3 min.", "r²SCAN+rVV10 relaxation in a fixed cell, 3 runs (20 atoms, spin-polarised, cell with vacuum): from 2.1 min to 3.4 min (both of those: 44 k-points, 7 steps) on 16 vCPUs (Intel Xeon), summing to 8.1 min.", "r²SCAN+rVV10 single point, 6 runs (spin-polarised): from 94 s (20 atoms, 96 k-points, cell with vacuum) to 3.3 min (20 atoms, 128 k-points, cell with vacuum) on 16 vCPUs (Intel Xeon), summing to 14 min.", "Together these used 7.6 vCPU-hours.", "These runs were for 3 cuts of its faces together."]}}